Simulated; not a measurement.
{"formula": "Sc3CoB7", "space_group": "Cmcm", "property": "orbital make-up of the electronic states", "method": {"name": "r²SCAN, with Löwdin's projections of the states", "program": "our DFT code", "known_error": "In our tests on 61 crystals, our DFT code and VASP agreed within 0.05 eV on a centre and 1 point on a share nine times in ten, but another choice of orbitals often changes a share by 10 to 60% of itself, and typically moves a centre by 0.1 eV, or by 0.3 for an early metal's d and 0.7 for a metal's p."}, "notes": ["Our DFT code projects the states on free atoms' orbitals, made orthogonal by Löwdin's method, and our own script averages over energy, so counts and shares are approximate.", "A shell's centre is the mean energy of the middle 80% of its filled states, over all its element's atoms, and its marks are the means around their 10% and 90% points. Its count includes its share of the bonds, so a formally empty shell has one too.", "Energies are from the Fermi level, and states are counted down to −12 eV, or −17 for Sc 3d and B 2p. A shell may have gaps between its marks, so its centre is a mean and needn't be a level. Weight in a distant band can pull a mark far out, and the centre too.", "Densities of states are of both spins, and are converged to about 5%, except beside narrow peaks and in dips. Those at the Fermi level are averaged over about 0.1 eV, so beside a steep edge they take in its tail.", "The rest of the states lies in shells that aren't named, such as most elements' outer s, or in no orbital, as between the atoms. Most metals' empty p shells aren't projected on, so their neighbours' counts and shares take in part of that weight.", "The d shell of Sc is wide enough to take in part of the neighbours' states, so its weight in the filled states and at the Fermi level can be too high.", "The remaining notes are on the crystal's structure and ground state.", "r²SCAN puts the magnetic metals Cr, Fe and Co too low in energy beside many of their compounds, so one that has been made can seem unstable, most of all where that element is among its competing phases."], "structure": {"cell": {"a": 3.216, "b": 14.831, "c": 8.941}, "sites": [["Sc", "4c", 0, 0.2472, 0.25], ["Sc", "8f", 0, 0.1067, 0.5571], ["Co", "4c", 0, 0.0511, 0.25], ["B", "4c", 0, 0.4484, 0.25], ["B", "8f", 0, 0.2719, 0.5332], ["B", "8f", 0, 0.3686, 0.652], ["B", "8f", 0, 0.482, 0.596]], "relaxed_in": "r²SCAN", "starting_structure": "a calculated one from the Alexandria database"}, "values": {"filled_shells": {"Sc 3d": {"electrons_per_atom": 1.9, "centre_eV": -2.87, "lower_mark_eV": -8.1, "upper_mark_eV": -0.3}, "Co 3d": {"electrons_per_atom": 7.7, "centre_eV": -2.85, "lower_mark_eV": -5.3, "upper_mark_eV": -1.2}, "B 2p": {"electrons_per_atom": 2.6, "centre_eV": -4.53, "lower_mark_eV": -9.3, "upper_mark_eV": -1.8}}, "states_at_the_fermi_level_per_eV_per_atom": 0.34, "mean_states_per_eV_per_atom_in_ranges_from_the_fermi_level": {"−1.5 to 0 eV": 0.23, "−0.3 to 0 eV": 0.32, "0 to 0.3 eV": 0.38, "0 to 1.5 eV": 0.32}, "shares_at_the_fermi_level_percent": {"Sc 3d": 47, "Co 3d": 26, "B 2p": 22, "the rest": 5}, "states_at_the_fermi_level_per_eV_per_atom_of_its_element": {"Sc 3d": 0.58, "Co 3d": 0.97, "B 2p": 0.12}}, "ground_state": {"method": "r²SCAN", "program": "our DFT code", "energy_above_hull_meV_per_atom": 27, "magnetic_order": "none"}, "notes_on_the_results": {"notes": ["Within 1.5 eV of the Fermi level the density of states, per eV and atom and averaged over about 0.1 eV, is highest (0.40) at +0.10 eV. Within 1.5 eV of the Fermi level it is lowest (0.11) at −0.85 eV."]}, "run_times": {"this_property": ["Our DFT code, r²SCAN single point with density of states (22 atoms, 484 k-points, 3,528-point k-mesh for the density of states): 83 s on 16 vCPUs (AMD EPYC)."]}}